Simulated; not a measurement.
{"formula": "Ba2B10O17", "space_group": "P-1", "property": "relaxed structure and ground state", "method": {"name": "PBE0", "program": "dft", "in_general": "The crystal is relaxed with density functional theory in a plane-wave PAW code, using PBE0, a hybrid functional with a quarter of exact exchange, with spin. DFT starts from a learned potential's guess (PET-MAD or PET-OMat) where that lies near the starting structure, and from the starting structure too where the guess goes far. A few collinear magnetic orders are tried wherever a moment survives, and the relaxation keeps the starting symmetry unless such an order lowers it. All this is at 0 K, for perfectly ordered crystals, without zero-point energy, spin–orbit coupling, a Hubbard U or long-range dispersion forces. Here r²SCAN relaxes each crystal first and searches its magnetic orders. PBE0 then relaxes it again on a coarser k-mesh, and its energy is corrected to the usual mesh by the change that r²SCAN shows between the two. In HSE06, where we tested it, that leaves an error of about 2 meV per atom in an insulator, and up to 20 in a metal. Where both functionals give a crystal no moments and a gap of over 0.15 eV, and r²SCAN shows that the coarser mesh displaces its structure, that is corrected in the same way."}, "values": {"volume_Å3_per_atom": 10.94, "density_g_per_cm3": 3.43, "formation_energy_eV_per_atom": -2.694, "band_gap_eV": 8.27, "least_direct_gap_eV": 8.3, "magnetic_order": "none"}, "structure": {"cell": {"a": 6.744, "b": 10.042, "c": 10.186, "alpha": 75.33, "beta": 82.53, "gamma": 72.33}, "sites": [["Ba", "2i", 0.2327, 0.4808, 0.2115], ["Ba", "2i", 0.2441, 0.0239, 0.2802], ["B", "2i", 0.0128, 0.7679, 0.4755], ["B", "2i", 0.1335, 0.2474, 0.9795], ["B", "2i", 0.2226, 0.7112, 0.8844], ["B", "2i", 0.2344, 0.5037, 0.5329], ["B", "2i", 0.2477, 0.1071, 0.6965], ["B", "2i", 0.2818, 0.9894, 0.9514], ["B", "2i", 0.2721, 0.7957, 0.6297], ["B", "2i", 0.2986, 0.3888, 0.7851], ["B", "2i", 0.3569, 0.245, 0.4772], ["B", "2i", 0.5146, 0.7276, 0.0069], ["O", "2i", 0.0518, 0.1346, 0.6587], ["O", "2i", 0.081, 0.6771, 0.9838], ["O", "2i", 0.1507, 0.0938, 0.0095], ["O", "2i", 0.1212, 0.6249, 0.4511], ["O", "2i", 0.1602, 0.311, 0.8333], ["O", "2i", 0.1585, 0.7741, 0.7542], ["O", "2i", 0.1688, 0.2316, 0.43], ["O", "2i", 0.1635, 0.8282, 0.5168], ["O", "2i", 0.2509, 0.4953, 0.6682], ["O", "2i", 0.2811, 0.2692, 0.0568], ["O", "2i", 0.3229, 0.0083, 0.8135], ["O", "2i", 0.3803, 0.8644, 0.0352], ["O", "2i", 0.3389, 0.3956, 0.4711], ["O", "2i", 0.3982, 0.1571, 0.6139], ["O", "2i", 0.4245, 0.6744, 0.9147], ["O", "2i", 0.4735, 0.7968, 0.6239], ["O", "2i", 0.4621, 0.3759, 0.8565]], "relaxed_in": "PBE0", "starting_structure": "a measured one from the Crystallography Open Database", "before_relaxation": {"space_group": "P-1", "cell": {"a": 6.713, "b": 9.87, "c": 10, "alpha": 76.86, "beta": 83.2, "gamma": 73.33}, "sites": [["Ba", "2i", 0.2269, 0.4766, 0.2026], ["Ba", "2i", 0.2517, 0.0198, 0.2783], ["B", "2i", 0.0182, 0.7677, 0.4733], ["B", "2i", 0.1418, 0.2532, 0.9828], ["B", "2i", 0.2059, 0.7041, 0.8825], ["B", "2i", 0.2378, 0.5043, 0.5288], ["B", "2i", 0.2439, 0.1106, 0.6989], ["B", "2i", 0.2587, 0.995, 0.9553], ["B", "2i", 0.2772, 0.8027, 0.6299], ["B", "2i", 0.3035, 0.3872, 0.7813], ["B", "2i", 0.3543, 0.2433, 0.4757], ["B", "2i", 0.487, 0.7331, 0.0173], ["O", "2i", 0.0475, 0.135, 0.6623], ["O", "2i", 0.0517, 0.6559, 0.9628], ["O", "2i", 0.123, 0.1037, 0.0101], ["O", "2i", 0.1233, 0.6236, 0.4456], ["O", "2i", 0.1565, 0.3162, 0.8349], ["O", "2i", 0.157, 0.7825, 0.7529], ["O", "2i", 0.1627, 0.2303, 0.429], ["O", "2i", 0.1735, 0.8308, 0.5133], ["O", "2i", 0.248, 0.4976, 0.6664], ["O", "2i", 0.3154, 0.2558, 0.0539], ["O", "2i", 0.3202, 0.0135, 0.8183], ["O", "2i", 0.3457, 0.8702, 0.0435], ["O", "2i", 0.3471, 0.3961, 0.4653], ["O", "2i", 0.3942, 0.1611, 0.6153], ["O", "2i", 0.3974, 0.6653, 0.9311], ["O", "2i", 0.4782, 0.8061, 0.6269], ["O", "2i", 0.4793, 0.3664, 0.8446]]}}, "measured": ["Measured at an unlisted temperature: a = 6.713 Å, b = 9.870 Å, c = 10.000 Å, α = 76.86°, β = 83.20° and γ = 73.33° (Liu et al., Dalton Transactions, 2014; COD 7031260). The relaxed volume is 2.9% larger. In the measured cell, the relaxed fractional coordinates put the farthest atom 0.42 Å from its measured place."], "notes_on_the_results": {"notes": ["Relaxed Ba₂B₁₀O₁₇: space group P-1, 58 atoms in the primitive cell, 10.94 Å³ per atom, 3.43 g/cm³", "Neighbours: Ba1 has 10 O at 2.69 to 3.29 Å [1 more O at 3.48 Å]. Ba2 has 11 O at 2.70 to 3.41 Å [2 more O at 3.81 to 3.88 Å]. B1, B2, B9 and B10 have 4 O at 1.44 to 1.51 Å. B3, B4, B5, B6, B7 and B8 have 3 O at 1.35 to 1.40 Å. O1, O2, O3, O4, O5, O6, O8, O11, O15 and O17 have 2 B at 1.35 to 1.51 Å (118 to 138° apart) and 1 Ba at 2.72 to 3.04 Å. O7 and O10 have 2 B at 1.44 to 1.47 Å (118 to 119° apart) and 2 Ba at 2.78 to 3.00 Å. O9 and O12 have 2 B at 1.36 to 1.47 Å (132 to 137° apart) and 1 Ba at 3.19 to 3.29 Å. O13 and O14 have 2 B at 1.36 to 1.47 Å (122 to 141° apart) and 1 Ba at 2.69 to 2.70 Å. O16 has 2 B at 1.35 and 1.47 Å (129° apart) and 2 Ba at 3.11 and 3.36 Å. The shortest Ba–B distance is 3.13 Å.", "Formation energy: −2.694 eV per atom, from bcc Ba (space group Im-3m), α-rhombohedral B (space group R-3m) and O₂ molecules.", "Magnetism: no moments.", "r²SCAN had relaxed the crystal to 10.79 Å³ per atom.", "Band gap (PBE0): 8.27 eV, indirect, from the zone-boundary point k = (0.5, 0, 0) to Γ. The least direct gap is 8.30 eV, at Γ. On this structure r²SCAN's gap is 6.34 eV, and its least direct gap is 6.37 eV. Here k is in the reciprocal axes of the conventional cell."]}, "run_times": {"this_calculation": ["The learned potential PET-MAD, first guess at the structure, which DFT may not use (58 atoms): 33 s on 4 vCPUs (AMD EPYC).", "r²SCAN single point, 4 runs (58 atoms): from 6 s (8 k-points) to 51 s (72 k-points) on 16 vCPUs (AMD EPYC), summing to 1.8 min.", "r²SCAN relaxation (58 atoms, 18 k-points, 8 steps): 24 s on 16 vCPUs (AMD EPYC).", "PBE0 relaxation (58 atoms, 8 k-points, 8 steps): 3.4 min on 16 vCPUs (Intel Xeon).", "r²SCAN single point with band energies, 2 runs (58 atoms, 18 k-points): 20 s (bands at 29 k-points) and 29 s (bands at 77 k-points) on 16 vCPUs (AMD EPYC).", "PBE0 single point with band energies (58 atoms, 12 k-points, bands at 1 k-point): 53 s on 32 vCPUs (Intel Xeon).", "Together these used 2.2 vCPU-hours."]}}